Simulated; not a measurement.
{"formula": "ZrTi3N4", "space_group": "Pm-3m", "property": "core-level shift in X-ray photoemission", "of": {"line": "N 1s", "reference": "TiN, in space group 225"}, "method": {"name": "r²SCAN without spin–orbit coupling, with a core electron lifted to the Fermi level on one atom in a supercell of 64 atoms, and the valence electrons relaxed (ΔSCF). Our own script subtracts the reference crystal's result", "program": "VASP 6.6.1", "known_error": "In our tests on 43 lines of metals it missed the measured shifts by 0.3 eV on average, and Pd's and Pt's in intermetallics were about 0.6 too high."}, "notes": ["The sites of N are numbered as the structure lists them, and a value without a site is the mean over its atoms.", "A positive shift is a higher binding energy than the reference's. The initial-state part is from the level's depth in the ground state, and the screening part is positive where the hole is screened less well than in the reference. Satellites, vibrations and surfaces are left out.", "The level's depth is from the crystal's own cell, and the screening part from two runs of the supercell with the same settings, with the hole and without. There the hole's atom is a species of its own, and the others may have softer PAW files.", "The reference was calculated at its measured structure."], "structure": {"cell": {"a": 4.343}, "sites": [["Zr", "1a", 0, 0, 0], ["Ti", "3c", 0, 0.5, 0.5], ["N", "1b", 0.5, 0.5, 0.5], ["N", "3d", 0.5, 0, 0]], "relaxed_in": "r²SCAN", "starting_structure": "an ordered model of a disordered alloy, made by putting other elements into a structure from the Materials Project or the Crystallography Open Database and relaxing it with the learned potential PET-OMat"}, "values": {"binding_energy_from_the_fermi_level_eV": 397.11, "binding_energy_shift_eV": -0.06, "initial_state_part_eV": -0.04, "screening_part_eV": -0.02, "binding_energy_from_the_fermi_level_by_site_eV": {"N1": 397.12, "N2": 397.1}, "binding_energy_shift_by_site_eV": {"N1": -0.05, "N2": -0.07}, "initial_state_part_by_site_eV": {"N1": 0.08, "N2": -0.08}, "screening_part_by_site_eV": {"N1": -0.13, "N2": 0.02}, "counted_from": "the Fermi level", "reference_counted_from": "the Fermi level"}, "ground_state": {"method": "r²SCAN", "program": "our DFT code", "energy_above_hull_meV_per_atom": 74, "magnetic_order": "none"}, "run_times": {"this_property": ["VASP, r²SCAN ground state with its core levels, 2 runs: 32 s (8 atoms, 1,024 k-points) and 46 s (2 atoms, 22×22×22 k-mesh) on 16 vCPUs (AMD EPYC).", "VASP, r²SCAN ΔSCF core-level binding energy from a ground state and a core-hole run, 3 runs: from 3.5 min to 24 min (both of those: 64 atoms, 32 k-points) on 16 vCPUs (AMD EPYC), summing to 34 min.", "Together these used 9.3 vCPU-hours.", "Its runs, timed or not, include those on its reference."]}}